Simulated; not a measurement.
{"formula": "Y2Ag2Te3S", "space_group": "Cm", "property": "band gap under pressure", "method": {"name": "r²SCAN+rVV10, from cells of slightly less and more volume with the shape and atoms relaxed, at 0 K", "program": "dft", "known_error": "In our tests of r²SCAN on nine mostly stiff crystals without moments, the gap's dE/d ln V was on average 1.0 eV from the measured one and its dE/dP 7 meV per GPa, though a soft crystal's error per GPa can be many times that."}, "notes": ["The slopes leave out spin–orbit coupling, which can change them.", "The remaining notes are on the crystal's structure and ground state.", "r²SCAN+rVV10 puts Cu's and Ag's filled d levels too high, so such a compound's gap is typically 0.6 to 1.1 eV too narrow, and can close."], "values": {"gap_slope_with_pressure_meV_per_GPa": -20.7, "gap_slope_with_log_volume_eV": 1.1, "least_direct_gap_slope_with_log_volume_eV": 1.1, "hydrostatic_bulk_modulus_GPa": 53.2}, "structure": {"cell": {"a": 9.534, "b": 10.272, "c": 4.444, "beta": 91.06}, "sites": [["Ag", "4b", 0, 0.2463, 0], ["Y", "2a", 0.2503, 0, 0.1701], ["Y", "2a", 0.7044, 0, 0.7439], ["Te", "2a", 0.9336, 0, 0.2515], ["Te", "4b", 0.247, 0.2061, 0.677], ["S", "2a", 0.5349, 0, 0.2274]], "relaxed_in": "r²SCAN+rVV10", "starting_structure": "a calculated one from the Open Quantum Materials Database"}, "ground_state": {"method": "r²SCAN+rVV10", "program": "dft", "energy_above_hull_meV_per_atom": 49, "band_gap_eV": 0.8, "band_gap_with_spin_orbit_eV": 0.75, "magnetic_order": "none"}, "notes_on_the_results": {"notes": ["With 2% less and more volume (steps of 0.02 in ln V), and the shape and atoms relaxed, the pressure changes by +1.10 and −1.02 GPa, which is a bulk modulus of 53.2 GPa. Each 1% of volume changes a by 0.31%, b by 0.31% and c by 0.38%, and the angles too.", "The r²SCAN+rVV10 gap changes by −20 meV when squeezed and by +24 meV when stretched, so dE/d ln V is 1.10 eV and dE/dP is −20.7 meV per GPa.", "The gap stays direct, so the least direct gap has nearly the same slope."]}, "run_times": {"this_property": ["r²SCAN+rVV10 relaxation in a fixed cell, 7 runs (8 atoms, 168 k-points): from 10 s (3 steps) to 24 s (5 steps) on 16 vCPUs (AMD EPYC), summing to 2.2 min.", "r²SCAN+rVV10 single point with band energies (8 atoms, 120 k-points, bands at 60 k-points): 10 s on 16 vCPUs (AMD EPYC).", "r²SCAN+rVV10 single point with band energies, 2 runs (8 atoms, 120 k-points, bands at 39 k-points): 17 s each on 4 vCPUs (AMD EPYC).", "Together these used 40 vCPU-minutes."]}}